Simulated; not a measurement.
{"formula": "C12H22Br2MgN10O6", "space_group": "P-1", "property": "effective masses", "method": {"name": "r²SCAN+rVV10 without spin–orbit coupling or phonons, as the bare bands' conductivity masses, averaged over each edge's carriers at 300 K", "program": "The DFT code and BoltzTraP2 26.3.1"}, "notes": ["A carrier's mass is the harmonic mean over directions.", "The distance to the next band is the least at one k-point, among the states within 0.1 eV of the edge.", "A density-of-states mass gives the effective density of states at 300 K, and can lie under the conductivity mass where a band isn't parabolic.", "Values are capped at 50 mₑ. A heavier mass is only rough, and the interpolation's noise can make it far too light.", "Coordinates of k are in the reciprocal axes of the conventional cell.", "The remaining notes are on the crystal's structure and ground state.", "In a crystal of molecules, the gap in r²SCAN+rVV10 was typically 35 to 45% narrower than by G₀W₀ in our tests."], "values": {"electron_mass_mₑ": 12, "electron_masses_by_direction_mₑ": {"along b": 4.4, "at 11° from the normal to the ab plane": 44, "at 13° from the normal to the bc plane": "over 50"}, "electron_density_of_states_mass_mₑ": 10, "effective_density_of_conduction_states_at_300_K_per_cm3": 8.2e+20, "conduction_bottom_at": "zone-boundary point k = (0, 0.5, −0.5)", "distance_to_the_next_conduction_band_eV": 0.12, "hole_mass_mₑ": 9.7, "hole_masses_by_direction_mₑ": {"at 15° from the normal to the bc plane": 4.1, "at 16° from [011]": 22, "at 14° from [11−1]": "over 50"}, "hole_density_of_states_mass_mₑ": 8.0, "effective_density_of_valence_states_at_300_K_per_cm3": 5.7e+20, "valence_top_at": "zone-boundary point k = (0.5, −0.5, 0.5)", "distance_to_the_next_valence_band_eV": 0.0}, "structure": {"cell": {"a": 6.992, "b": 8.783, "c": 9.418, "alpha": 94.17, "beta": 90.18, "gamma": 111.11}, "sites": [["Mg", "1a", 0, 0, 0], ["C", "2i", 0.1915, 0.4764, 0.3265], ["C", "2i", 0.2423, 0.5097, 0.47], ["C", "2i", 0.3337, 0.0815, 0.5329], ["C", "2i", 0.3983, 0.6545, 0.5167], ["C", "2i", 0.4494, 0.7254, 0.276], ["C", "2i", 0.4951, 0.2348, 0.5806], ["O", "2i", 0.0549, 0.1845, 0.8653], ["O", "2i", 0.2318, 0.9424, 0.9019], ["O", "2i", 0.2174, 0.1641, 0.1454], ["N", "2i", 0.1018, 0.8449, 0.5319], ["N", "2i", 0.1177, 0.8913, 0.4019], ["N", "2i", 0.2369, 0.9622, 0.6167], ["N", "2i", 0.2626, 0.0395, 0.3985], ["N", "2i", 0.2965, 0.585, 0.2357], ["H", "2i", 0.0039, 0.1714, 0.7651], ["H", "2i", 0.0719, 0.3667, 0.2815], ["H", "2i", 0.1232, 0.3016, 0.8888], ["H", "2i", 0.1582, 0.4222, 0.5434], ["H", "2i", 0.2353, 0.9449, 0.7962], ["H", "2i", 0.2515, 0.8416, 0.921], ["H", "2i", 0.2433, 0.126, 0.2376], ["H", "2i", 0.2634, 0.5609, 0.1269], ["H", "2i", 0.3531, 0.2255, 0.112], ["H", "2i", 0.4359, 0.6825, 0.6296], ["H", "2i", 0.4776, 0.1979, 0.8081], ["Br", "2i", 0.2919, 0.584, 0.8932]], "relaxed_in": "r²SCAN+rVV10", "starting_structure": "a measured one from the Crystallography Open Database"}, "ground_state": {"method": "r²SCAN+rVV10", "program": "dft", "energy_above_hull_meV_per_atom": 198, "magnetic_order": "none"}, "notes_on_the_results": {"notes": ["Electrons, whose edge lies at the zone-boundary point k = (0, 0.5, −0.5): 4.43 mₑ along b, 44.4 at 11° from the normal to the ab plane and 120 at 13° from the normal to the bc plane, with a harmonic mean of 11.7. Their density-of-states mass, with all bands and valleys, is 10.2 mₑ. At the edge's own wavevector, the next band lies 0.32 eV higher. Among the states within 0.1 eV of the edge, that vertical distance falls to about 0.12 eV.", "Holes, whose edge lies at the zone-boundary point k = (0.5, −0.5, 0.5): 4.10 mₑ at 15° from the normal to the bc plane, 21.6 at 16° from [011] and 52 at 14° from [11−1], with a harmonic mean of 9.70. Their density-of-states mass, with all bands and valleys, is 7.98 mₑ. At the edge's own wavevector, the next band lies 0.18 eV lower. Among the states within 0.1 eV of the edge, that vertical distance falls to zero.", "The remaining notes are on the crystal's structure and ground state.", "Its volume ends 6% smaller than in the measured structure from which it began. The calculation leaves out thermal and zero-point expansion."], "on_the_method": {"known_error": "We have no test on crystals of molecules or on bands as narrow as its electrons' and holes', whose masses depend strongly on the functional, and whose real carriers often hop as small polarons."}}, "run_times": {"this_property": ["r²SCAN+rVV10 single point with band energies, 6 runs (53 atoms, 24 k-points): from 10 s (bands at 1 k-point) to 55 s (bands at 320 k-points) on 16 vCPUs, summing to 2.6 min.", "BoltzTraP2, band interpolation and Boltzmann transport (53 atoms, 7 bands, 594 irreducible k-points): 9 s on 4 vCPUs (AMD EPYC).", "Together these used 42 vCPU-minutes."]}}